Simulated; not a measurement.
{"formula": "MgPuF5", "space_group": "C2/c", "property": "Bader charges", "method": {"name": "r²SCAN+U (U = 1 eV on Pu), with Bader's analysis of the density", "program": "our DFT code", "known_error": "In our tests on over 100 crystals, our DFT code's and VASP's mean charges of an element differed by 0.01 e in the median, and by about 0.3 e at most, in perchlorates, where our DFT code's match a calculation with all the electrons."}, "notes": ["A Bader charge is not an oxidation state: in a salt it's usually smaller, and in an alloy it also counts how the atoms share the space.", "Our own script averages the atoms' charges, and gives any maximum of the density on a bond between two like atoms of a non-metal or metalloid to those atoms.", "The values leave out spin–orbit coupling.", "The remaining notes are on the crystal's structure and ground state.", "With spin–orbit coupling a gap in r²SCAN+U is usually too narrow, so it needn't be nearer the real one than the gap without.", "r²SCAN+U can choose the wrong magnetic order, or give one to a crystal that really has none."], "caution": "The crystal's structure or ground state is in some doubt; see the notes after the results.", "structure": {"cell": {"a": 9.212, "b": 6.609, "c": 7.807, "beta": 115.43}, "sites": [["Mg", "4a", 0, 0, 0], ["Pu", "4e", 0, 0.4466, 0.25], ["F", "4e", 0, 0.0813, 0.25], ["F", "8f", 0.0143, 0.3003, 0.9725], ["F", "8f", 0.2324, 0.0265, 0.6217]], "relaxed_in": "r²SCAN+U (U = 1 eV on Pu)", "starting_structure": "a calculated one from the Alexandria database"}, "values": {"mean_charges_e": {"Mg": 1.8, "Pu": 2.35, "F": -0.83}, "mean_basin_volumes_Å3": {"Mg": 4.5, "Pu": 18.6, "F": 16.5}}, "ground_state": {"method": "r²SCAN+U", "program": "our DFT code", "energy_above_hull_meV_per_atom": 95, "magnetic_order": "antiferromagnetic"}, "notes_on_the_results": {"notes": ["The remaining notes are on the crystal's structure and ground state.", "The ground state's moments on plutonium are the spins alone, without the orbital moments that spin–orbit coupling brings. The real moments on plutonium, and their order, may be quite different, or they may vanish."]}, "run_times": {"this_property": ["Our DFT code, r²SCAN+U single point with Bader charges (14 atoms, 196 k-points, spin-polarised): 61 s on 16 vCPUs (Intel Xeon)."]}}